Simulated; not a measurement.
{"formula": "CaMn3Br8", "space_group": "R-3m", "property": "altermagnetism and spin splitting", "method": {"name": "r²SCAN+U+rVV10 (U = 1.7 eV on Mn)", "program": "dft", "known_error": "Its classing of a given order agreed with a second analysis for all 137 antiferromagnets in our tests, so it is as sure as the calculated order and structure."}, "notes": ["The remaining notes are on the crystal's structure and ground state.", "In our tests on five chlorides and bromides, the gap in r²SCAN with a U was up to 1.5 eV too narrow.", "r²SCAN+U+rVV10 can choose the wrong magnetic order, or give one to a crystal that really has none."], "structure": {"cell": {"a": 7.894, "c": 18.83}, "sites": [["Ca", "3a", 0, 0, 0], ["Mn", "9e", 0.5, 0, 0], ["Br", "6c", 0, 0, 0.2534], ["Br", "18h", 0.1584, 0.8416, 0.5849]], "relaxed_in": "r²SCAN+U+rVV10 (U = 1.7 eV on Mn)", "starting_structure": "a guess, made by putting other elements into another crystal's structure, and relaxing or resizing it with learned potentials"}, "values": {"is_altermagnet": false, "largest_spin_moment_within_a_sphere_μB": 4.57}, "ground_state": {"method": "r²SCAN+U+rVV10", "program": "dft", "energy_above_hull_meV_per_atom": 12, "magnetic_order": "antiferromagnetic"}, "notes_on_the_results": {"notes": ["In the calculated order, spins are parallel out to 3.95 Å, and opposed in all of the Mn–Mn pairs at 6.68 Å and in none at 6.84 Å. The real crystal's pattern can be another.", "It isn't an altermagnet, since a translation takes one spin's atoms to the other's, which makes the two spins' bands the same at every k-point. None of the orders that were searched is one.", "The remaining notes are on the crystal's structure and ground state.", "The crystal's relaxation began in space group C2/m with 12 atoms in the primitive cell, and ended within 0.03 Å of the higher symmetry of space group R-3m."]}}